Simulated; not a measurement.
{"formula": "Cu6Zn3As4S12", "space_group": "R3", "property": "refractive index and optical absorption", "method": {"name": "r²SCAN by independent particles, moved to HSE06's gap, without excitons, local fields, phonons or spin–orbit coupling", "program": "dft", "known_error": "In our tests on 54 crystals with direct gaps over 1.2 eV, it missed the refractive index measured below the gap by 3% on average, while Abbe numbers were about a quarter too high, and absorption near the edge was often only half the measured."}, "notes": ["Local fields, which are strong in a molecule or a molecular ion, would lower the index most along its bonds, and can halve the birefringence.", "The onsets share the error of HSE06's gap. In our tests on 80 compounds of Cu or Ag, HSE06 missed the measured gap by 0.35 eV on average, and was usually too narrow.", "The remaining notes are on the crystal's structure and ground state.", "r²SCAN puts Cu's and Ag's filled d levels too high, so such a compound's gap is typically 0.6 to 1.1 eV too narrow, and can close."], "structure": {"cell": {"a": 13.43, "c": 9.141}, "sites": [["Cu", "9b", 0.037, 0.592, 0], ["Cu", "9b", 0.0526, 0.1674, 0.6776], ["Zn", "9b", 0.1067, 0.3584, 0.9963], ["As", "3a", 0, 0, 0.3121], ["As", "9b", 0.1629, 0.1168, 0.9969], ["S", "9b", 0.0311, 0.5977, 0.7501], ["S", "9b", 0.0453, 0.1694, 0.4274], ["S", "9b", 0.1052, 0.3551, 0.7393], ["S", "9b", 0.1921, 0.1317, 0.7541]], "relaxed_in": "r²SCAN", "starting_structure": "a calculated one from the Materials Cloud three-dimensional crystals database, as copied in the data set Massive Atomic Diversity"}, "values": {"refractive_index_at_long_wavelengths": 2.95, "electronic_permittivity": 8.69, "refractive_index_at_589_nm": 3.59, "refractive_index_at_589_nm_by_polarisation": {"across c": 3.55, "along c": 3.67}, "birefringence_at_long_wavelengths": 0.048, "birefringence_at_589_nm": 0.12, "abbe_number": null, "onset_of_direct_absorption_at_1_per_μm_eV": 1.76, "onset_above_band_gap_eV": 0.12, "onset_of_direct_absorption_at_10_per_μm_eV": 2.04, "direct_absorption_at_589_nm_per_μm": 11, "efficiency_of_an_ideal_solar_cell_0.5_μm_thick_by_direct_absorption_percent": 25.3}, "ground_state": {"method": "r²SCAN", "program": "dft", "energy_above_hull_meV_per_atom": 32, "magnetic_order": "none"}, "notes_on_the_results": {"notes": ["Every transition is moved up by 0.72 eV, which makes the least direct gap 1.73 eV, as in HSE06. The band gap in HSE06 is 1.64 eV, and without phonons nothing is absorbed between the two.", "The transition across r²SCAN's least direct gap, at Γ, is allowed: its Kane energy 2|p|²/m is 1.80 eV, as a mean over polarisations (2.7 across c and 0.00 along c). That is summed over the 2 transitions within about 0.03 eV of the lowest.", "Some polarisation reaches 1 per μm at 1.74 eV, and at 1.88 eV all of them do, a spread of 0.13 eV. By axis, it is first reached at 1.74 eV across c and 1.88 eV along c.", "Up to 9 eV, the mean ε₂, smoothed, has peaks of 8.5 at 3.5 eV, 6.9 at 5.6 eV and 8.8 at 7.6 eV.", "Light of 589 nm lies above the direct gap, so the index there is the real part of a complex one, which we haven't tested and which can change fast with the wavelength. The mean index doesn't rise from 656 nm to 486, where it is 3.61 and 3.44, so it has no Abbe number.", "Sunlight (AM1.5G) offers 24.4 mA/cm² above the band gap of 1.64 eV, of which a film 500 nm thick on a mirror, with no reflection at its front, absorbs 20.6 by direct transitions. With only the radiative loss of a perfect absorber with that gap, a film's efficiency would be 25.3%."]}, "run_times": {"this_property": ["HSE06 single point with band energies (25 atoms, 28 k-points, bands at 2 k-points): 2.0 min on 16 vCPUs (AMD EPYC).", "r²SCAN single point with independent-particle optics, 2 runs (25 atoms, 54 k-points): 71 s (1 k-point for the optics, 35 empty bands) and 27 min (93 empty bands) on 4 vCPUs (AMD EPYC).", "Together these used 2.4 vCPU-hours."]}}